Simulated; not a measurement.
{"formula": "Tl(H2S)(SH)", "space_group": "P-1", "property": "relaxed structure and formation energy", "method": {"name": "r²SCAN+rVV10", "program": "our DFT code", "known_error": "On molecular and organic crystals with hydrogen in our tests, none with a Hubbard U, it put 14 formation energies 0.1 eV per atom below their measured enthalpies, and made volumes 5% too small, on average. Its competing phases and elements may have used any of our builds. Put on one zero, their energies agreed within 0.13 meV per atom in nine of ten, but about one magnetic run in fifty ended in another state."}, "notes": ["The values with spin–orbit coupling rest on a further run, with no atom moved. All the others leave it out. In our tests on six compounds, our DFT code and VASP differed by 0.01 eV per atom on average in the coupling's effect on the formation energy.", "The hull is built from a list of measured and predicted phases of these elements, in the same method. Most of those were relaxed by a learned potential and then loosely by DFT, which in a few left the potential's cell as it was.", "Without spin–orbit coupling, which lowers free atoms of Tl, Pb, Bi and Po, the cohesive energy is too high.", "The formation energy leaves out zero-point energy, which matters with so much hydrogen.", "A label such as H1 counts that element's sites, in the structure's order.", "The formation energy is relative to hcp Tl, H₂ molecules and orthorhombic S₈.", "Our list of phases has no other structure of this formula, so none was compared.", "The gap in r²SCAN+rVV10 is typically 20 to 30% too narrow, by our tests.", "With spin–orbit coupling a gap in r²SCAN+rVV10 is usually too narrow, so it needn't be nearer the real one than the gap without."], "values": {"formation_energy_eV_per_atom": -0.21, "energy_above_hull_meV_per_atom": 29, "cohesive_energy_eV_per_atom": 2.8, "band_gap_eV": 2.49, "gap_is_direct": false, "least_direct_gap_eV": 2.54, "density_g_per_cm3": 4.14, "volume_Å3_per_atom": 18.17, "magnetic_order": "none", "formation_energy_with_spin_orbit_eV_per_atom": -0.186, "band_gap_with_spin_orbit_eV": 2.34, "least_direct_gap_with_spin_orbit_eV": 2.4, "dimensions_of_bonding": 1, "is_polar": false, "nearest_neighbours_Å": {"H–S": 1.35, "Tl–S": 2.95}, "neighbours": {"Tl": "4 S at 2.95 to 3.33 Å [TlS₄, all to one side, with angles of 62 to 143°; 1 more S at 3.64 Å]", "H1": "1 S at 1.35 Å, facing 1 S at 2.88 Å (S–H···S 127°)", "H2": "1 S at 1.35 Å, facing 1 S at 2.90 Å (S–H···S 119°)", "H3": "1 S at 1.39 Å, facing 1 S at 2.20 Å (S–H···S 174°)", "S1": "2 H at 1.35 and 1.39 Å (92° apart) and 1 Tl at 3.33 Å", "S2": "1 H at 1.35 Å and 3 Tl (1 at 2.95, 1 at 3.03 and 1 at 3.29 Å)"}, "lowest_mixture_of_other_formulas": [{"formula": "H2S", "space_group": "Pbcm", "share_of_atoms": 0.5, "formation_energy_eV_per_atom": -0.175, "structure_is_from": "the Materials Project"}, {"formula": "TlSH", "space_group": "Pbcm", "share_of_atoms": 0.5, "formation_energy_eV_per_atom": -0.302, "structure_is_from": "OQMD"}], "energy_above_that_mixture_meV_per_atom": 29}, "structure": {"cell": {"a": 5.071, "b": 6.614, "c": 7.653, "alpha": 66.8, "beta": 74.58, "gamma": 69.14}, "sites": [["Tl", "2i", -0.0041, 0.1452, 0.2125], ["H", "2i", 0.2373, 0.4832, 0.4995], ["H", "2i", 0.3551, 0.5678, 0.1407], ["H", "2i", 0.4311, 0.238, 0.7119], ["S", "2i", 0.3458, 0.2537, 0.5481], ["S", "2i", 0.3945, 0.7774, 0.047]], "relaxed_in": "r²SCAN+rVV10", "before_relaxation": {"source": "a calculated one from the Alexandria database", "space_group": "P-1", "cell": {"a": 5.154, "b": 7.392, "c": 8.043, "alpha": 68.37, "beta": 75.88, "gamma": 70.3}, "sites": [["Tl", "2i", 0.0087, 0.0987, 0.213], ["H", "2i", 0.2483, 0.4567, 0.5009], ["H", "2i", 0.3711, 0.6036, 0.1116], ["H", "2i", 0.4224, 0.2467, 0.7098], ["S", "2i", 0.3576, 0.2537, 0.5497], ["S", "2i", 0.4118, 0.7901, 0.0337]]}}, "notes_on_the_results": {"notes": ["DFT reaches this structure both by itself and after a learned potential has taken the relaxation's first steps. No distortion of lower symmetry was looked for, except any that an order of spins or orbitals brings, so the crystal may be unstable against one.", "Through its 4 S, Tl shares edges with 2 Tl, and corners with 2 Tl (Tl–S–Tl 109°).", "The strongest bonds, judged by their lengths, form chains, and the shortest contact between those is H–H at 2.33 Å. Between atoms other than H it is S–S at 3.44 Å.", "No moments survive from a start with parallel spins.", "The band gap is indirect, from a point near k = (0.13, 0.1, 0.24) to a point near k = (0.03, 0.2, 0.27). At their nearest, the two edges' k-points lie 0.19 Å⁻¹ apart. The least direct gap lies at a point near k = (0.06, 0.16, 0.27). Here k is in the reciprocal axes of the conventional cell."]}, "run_times": {"relaxation_and_ground_state": ["The learned potential PET-MAD, first guess at the structure, which DFT may not use (12 atoms): 14 s on 4 vCPUs (Intel Xeon).", "Our DFT code, r²SCAN+rVV10 single point, 2 runs (12 atoms, spin-polarised): 4 s (48 k-points) and 8 s (45 k-points) on 16 vCPUs.", "Our DFT code, r²SCAN+rVV10 single point (12 atoms, 36 k-points): 9 s on 4 vCPUs (Intel Xeon).", "Our DFT code, r²SCAN+rVV10 relaxation, 5 runs (12 atoms): from 5 s (60 k-points, 3 steps) to 15 s (48 k-points, 15 steps) on 16 vCPUs (AMD EPYC), summing to 39 s.", "Our DFT code, r²SCAN+rVV10 single point with band energies, 5 runs (12 atoms, 60 k-points): from 4 s (bands at 30 k-points) to 10 s (bands at 15 k-points) on 16 vCPUs, summing to 28 s.", "Our DFT code, r²SCAN+rVV10+SOC single point with band energies, 2 runs (12 atoms, 36 k-points): 5 s (with a search for the band edges over many further k-points) and 7 s (bands at 15 k-points) on 16 vCPUs.", "Together these used 26 vCPU-minutes."]}}